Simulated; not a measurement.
{"series": "H that leaves one passivated site, to end in a nearby bond (at H146, a dangling bond on N, backed by two Si) in a stack of Si₃N₄ on Si(001), by the charge", "what_changes": "the charge", "about": "These values are gathered from the members' own records, and the series may have further members that aren't given here. A pair of members is compared in the methods that have both. The methods disagree on it if two put it in opposite orders, each by more than any stated margin, and it's otherwise too close to tell if one is within that margin. Signs are counted likewise. A percentage is null where the mean size is within the margin. Agreement between methods doesn't show that they're right.", "quantities": [{"quantity": "the reverse barrier, in eV", "methods_and_checks": [{"for": ["−1", "+1"], "about": "Plane-wave PAW DFT, with waves that fade out about a cutoff of 510 eV and end at 561, the one k-point (¼, ¼, ¼) and 0.01 eV of Gaussian smearing. A learned potential proposed each route, and r²SCAN and HSE06 each relaxed its ends and its elastic band, unless a member's note says otherwise. The other hybrids are single points on HSE06's path, and the other functionals on r²SCAN's. Each member has its own lowest route, so the partner atoms can differ, as well as what the series changes. A route has a start and an end. Each is this route's own local minimum, with the reactants or the products side by side, and their lowest form can lie well under it. Against 10 measured activation energies of H₂'s reaction with dangling bonds and of the H's loss, with zero-point terms, HSE06 was 0.35 eV off on average (16% of their size). That missed our marks, but beat predicting no change between like cases. The others' mean misses were: HISS 0.36 eV (17%), r²SCAN 0.39 eV (18%). At the Si and Ge of a channel, its barriers counted from H₂ in the gas were on average 0.33 eV too low (21%), and its energies to free an H atom 0.48 eV too high (18%). Some of the measured barriers count from H₂ dissolved in the oxide, which could move that first error by 0.1 eV (6%) either way. Those are all in Si, SiGe, SiC or SiO₂, and no other material's, passivant's or step's energy was checked. For Si₃N₄ on Si(001), the HSE06 barrier for holes from Si into amorphous Si₃N₄, as a mean over its interfaces, is 0.43 eV (23%) under the median of 5 laboratories' measurements. For Si₃N₄ on Si(001), the HSE06 barrier for electrons from the valence edge of Si into amorphous Si₃N₄, as a mean over its interfaces, is 0.20 eV (6%) under one laboratory's measurement. At the nitride's K centre (a dangling bond on Si with three N behind it), HSE06 had the neutral's spin on that Si, as measured, at 6 of 6 sites, and the measured negative U at 2 of 6 sites (with no value at 1). The mean of its two levels was 1.22 eV too low (27% of the gap). This is no independent check. "}, {"for": ["no added charge"], "about": "Plane-wave PAW DFT, with waves that fade out about a cutoff of 510 eV and end at 561, the one k-point (¼, ¼, ¼) and 0.01 eV of Gaussian smearing. A learned potential proposed each route, and r²SCAN and HSE06 each relaxed its ends and its elastic band, unless a member's note says otherwise. The other hybrids are single points on HSE06's path, and the other functionals on r²SCAN's. Each member has its own lowest route, so the partner atoms can differ, as well as what the series changes. A route has a start and an end. Each is this route's own local minimum, with the reactants or the products side by side, and their lowest form can lie well under it. Against 10 measured activation energies of H₂'s reaction with dangling bonds and of the H's loss, with zero-point terms, HSE06 was 0.35 eV off on average (16% of their size). That missed our marks, but beat predicting no change between like cases. The others' mean misses were: HISS 0.36 eV (17%), r²SCAN 0.39 eV (18%). At the Si and Ge of a channel, its barriers counted from H₂ in the gas were on average 0.33 eV too low (21%), and its energies to free an H atom 0.48 eV too high (18%). Some of the measured barriers count from H₂ dissolved in the oxide, which could move that first error by 0.1 eV (6%) either way. Those are all in Si, SiGe, SiC or SiO₂, and no other material's, passivant's or step's energy was checked."}], "members": [{"member": "−1", "note": "It breaks Si2–Si3 and N145–H254. It forms Si3–H254. In HSE06 and r²SCAN H254 ends on Si3 alone, and not midway in a bond. In r²SCAN another route's end, with the products placed otherwise, lies 0.28 eV under this one's, so the barrier from there is that much higher.", "HSE06": 0.3, "HISS": 0.37, "r²SCAN": 0.29}, {"member": "no added charge", "note": "It breaks Si3–Si157, N145–H254 and Si157–N214. It forms Si3–H254, N145–Si157 and Si157–H254. In HSE06 N145 doesn't end bare, but bonded to Si157 too.", "HSE06": 1.02, "HISS": 1.24, "r²SCAN": 0.94, "RPBE": 0.79}, {"member": "+1", "note": "It breaks Si3–Si157, N145–H254 and Si157–N214. It forms Si3–H254, N145–Si157 and Si157–H254. In r²SCAN N145 doesn't end bare, but bonded to Si157 too. The hybrids' values are single points on r²SCAN's path. In HSE06, HISS and r²SCAN throughout the step a carrier stays in the stack's own bands, or on atoms further from the site, so the reacting atoms have another charge than the cell's, and the energies have no correction.", "HSE06": 1.16, "HISS": 1.39, "r²SCAN": 1.02}], "agreement": {"margin": 0.05, "all methods": {"on_each_member's_sign": {"agree": 3, "disagree": 0}, "on_each_pair's_order": {"agree": 3, "disagree": 0}}, "HISS against HSE06": {"on_each_member's_sign": {"agree": 3, "disagree": 0}, "on_each_pair's_order": {"agree": 3, "disagree": 0}, "mean_difference": 0.173, "mean_absolute_difference_as_percent_of_the_mean_size": 21.0, "mean_absolute_difference_in_changes_between_members_as_percent_of_their_mean_size": 18.6}, "r²SCAN against HSE06": {"on_each_member's_sign": {"agree": 3, "disagree": 0}, "on_each_pair's_order": {"agree": 3, "disagree": 0}, "mean_difference": -0.0767, "mean_absolute_difference_as_percent_of_the_mean_size": 9.3, "mean_absolute_difference_in_changes_between_members_as_percent_of_their_mean_size": 15.1}}}, {"quantity": "the top's height over the separated reactants, with the site neutral, any molecule in the gas and any carrier at the band edge of Si, in eV", "methods_and_checks": [{"for": ["−1"], "about": "Plane-wave PAW DFT, with waves that fade out about a cutoff of 510 eV and end at 561, the one k-point (¼, ¼, ¼) and 0.01 eV of Gaussian smearing. A learned potential proposed each route, and r²SCAN and HSE06 each relaxed its ends and its elastic band, unless a member's note says otherwise. The other hybrids are single points on HSE06's path, and the other functionals on r²SCAN's. Each member has its own lowest route, so the partner atoms can differ, as well as what the series changes. A route has a start and an end. Each is this route's own local minimum, with the reactants or the products side by side, and their lowest form can lie well under it. Against 10 measured activation energies of H₂'s reaction with dangling bonds and of the H's loss, with zero-point terms, HSE06 was 0.35 eV off on average (16% of their size). That missed our marks, but beat predicting no change between like cases. The others' mean misses were: HISS 0.36 eV (17%), r²SCAN 0.39 eV (18%). At the Si and Ge of a channel, its barriers counted from H₂ in the gas were on average 0.33 eV too low (21%), and its energies to free an H atom 0.48 eV too high (18%). Some of the measured barriers count from H₂ dissolved in the oxide, which could move that first error by 0.1 eV (6%) either way. Those are all in Si, SiGe, SiC or SiO₂, and no other material's, passivant's or step's energy was checked. For Si₃N₄ on Si(001), the HSE06 barrier for holes from Si into amorphous Si₃N₄, as a mean over its interfaces, is 0.43 eV (23%) under the median of 5 laboratories' measurements. For Si₃N₄ on Si(001), the HSE06 barrier for electrons from the valence edge of Si into amorphous Si₃N₄, as a mean over its interfaces, is 0.20 eV (6%) under one laboratory's measurement. At the nitride's K centre (a dangling bond on Si with three N behind it), HSE06 had the neutral's spin on that Si, as measured, at 6 of 6 sites, and the measured negative U at 2 of 6 sites (with no value at 1). The mean of its two levels was 1.22 eV too low (27% of the gap). This is no independent check. "}, {"for": ["no added charge"], "about": "Plane-wave PAW DFT, with waves that fade out about a cutoff of 510 eV and end at 561, the one k-point (¼, ¼, ¼) and 0.01 eV of Gaussian smearing. A learned potential proposed each route, and r²SCAN and HSE06 each relaxed its ends and its elastic band, unless a member's note says otherwise. The other hybrids are single points on HSE06's path, and the other functionals on r²SCAN's. Each member has its own lowest route, so the partner atoms can differ, as well as what the series changes. A route has a start and an end. Each is this route's own local minimum, with the reactants or the products side by side, and their lowest form can lie well under it. Against 10 measured activation energies of H₂'s reaction with dangling bonds and of the H's loss, with zero-point terms, HSE06 was 0.35 eV off on average (16% of their size). That missed our marks, but beat predicting no change between like cases. The others' mean misses were: HISS 0.36 eV (17%), r²SCAN 0.39 eV (18%). At the Si and Ge of a channel, its barriers counted from H₂ in the gas were on average 0.33 eV too low (21%), and its energies to free an H atom 0.48 eV too high (18%). Some of the measured barriers count from H₂ dissolved in the oxide, which could move that first error by 0.1 eV (6%) either way. Those are all in Si, SiGe, SiC or SiO₂, and no other material's, passivant's or step's energy was checked."}], "members": [{"member": "−1", "note": "It breaks Si2–Si3 and N145–H254. It forms Si3–H254. In HSE06 and r²SCAN H254 ends on Si3 alone, and not midway in a bond. In r²SCAN another route's end, with the products placed otherwise, lies 0.28 eV under this one's, so the barrier from there is that much higher.", "HSE06": 2.95, "HISS": 3.04, "r²SCAN": 2.84}, {"member": "no added charge", "note": "It breaks Si3–Si157, N145–H254 and Si157–N214. It forms Si3–H254, N145–Si157 and Si157–H254. In HSE06 N145 doesn't end bare, but bonded to Si157 too.", "HSE06": 3.16, "HISS": 3.52, "r²SCAN": 2.99, "RPBE": 2.78}], "agreement": {"margin": 0.05, "all methods": {"on_each_member's_sign": {"agree": 2, "disagree": 0}, "on_each_pair's_order": {"agree": 1, "disagree": 0}}, "HISS against HSE06": {"on_each_member's_sign": {"agree": 2, "disagree": 0}, "on_each_pair's_order": {"agree": 1, "disagree": 0}, "mean_difference": 0.225, "mean_absolute_difference_as_percent_of_the_mean_size": 7.4, "mean_absolute_difference_in_changes_between_members_as_percent_of_their_mean_size": 128.6}, "r²SCAN against HSE06": {"on_each_member's_sign": {"agree": 2, "disagree": 0}, "on_each_pair's_order": {"agree": 1, "disagree": 0}, "mean_difference": -0.14, "mean_absolute_difference_as_percent_of_the_mean_size": 4.6, "mean_absolute_difference_in_changes_between_members_as_percent_of_their_mean_size": 28.6}}}, {"quantity": "the barrier from the start, in eV", "methods_and_checks": [{"for": ["no added charge"], "about": "Plane-wave PAW DFT, with waves that fade out about a cutoff of 510 eV and end at 561, the one k-point (¼, ¼, ¼) and 0.01 eV of Gaussian smearing. A learned potential proposed each route, and r²SCAN and HSE06 each relaxed its ends and its elastic band, unless a member's note says otherwise. The other hybrids are single points on HSE06's path, and the other functionals on r²SCAN's. Each member has its own lowest route, so the partner atoms can differ, as well as what the series changes. A route has a start and an end. Each is this route's own local minimum, with the reactants or the products side by side, and their lowest form can lie well under it. Against 10 measured activation energies of H₂'s reaction with dangling bonds and of the H's loss, with zero-point terms, HSE06 was 0.35 eV off on average (16% of their size). That missed our marks, but beat predicting no change between like cases. The others' mean misses were: HISS 0.36 eV (17%), r²SCAN 0.39 eV (18%). At the Si and Ge of a channel, its barriers counted from H₂ in the gas were on average 0.33 eV too low (21%), and its energies to free an H atom 0.48 eV too high (18%). Some of the measured barriers count from H₂ dissolved in the oxide, which could move that first error by 0.1 eV (6%) either way. Those are all in Si, SiGe, SiC or SiO₂, and no other material's, passivant's or step's energy was checked."}, {"for": ["+1"], "about": "Plane-wave PAW DFT, with waves that fade out about a cutoff of 510 eV and end at 561, the one k-point (¼, ¼, ¼) and 0.01 eV of Gaussian smearing. A learned potential proposed each route, and r²SCAN and HSE06 each relaxed its ends and its elastic band, unless a member's note says otherwise. The other hybrids are single points on HSE06's path, and the other functionals on r²SCAN's. Each member has its own lowest route, so the partner atoms can differ, as well as what the series changes. A route has a start and an end. Each is this route's own local minimum, with the reactants or the products side by side, and their lowest form can lie well under it. Against 10 measured activation energies of H₂'s reaction with dangling bonds and of the H's loss, with zero-point terms, HSE06 was 0.35 eV off on average (16% of their size). That missed our marks, but beat predicting no change between like cases. The others' mean misses were: HISS 0.36 eV (17%), r²SCAN 0.39 eV (18%). At the Si and Ge of a channel, its barriers counted from H₂ in the gas were on average 0.33 eV too low (21%), and its energies to free an H atom 0.48 eV too high (18%). Some of the measured barriers count from H₂ dissolved in the oxide, which could move that first error by 0.1 eV (6%) either way. Those are all in Si, SiGe, SiC or SiO₂, and no other material's, passivant's or step's energy was checked. For Si₃N₄ on Si(001), the HSE06 barrier for holes from Si into amorphous Si₃N₄, as a mean over its interfaces, is 0.43 eV (23%) under the median of 5 laboratories' measurements. For Si₃N₄ on Si(001), the HSE06 barrier for electrons from the valence edge of Si into amorphous Si₃N₄, as a mean over its interfaces, is 0.20 eV (6%) under one laboratory's measurement. At the nitride's K centre (a dangling bond on Si with three N behind it), HSE06 had the neutral's spin on that Si, as measured, at 6 of 6 sites, and the measured negative U at 2 of 6 sites (with no value at 1). The mean of its two levels was 1.22 eV too low (27% of the gap). This is no independent check. "}], "members": [{"member": "no added charge", "note": "It breaks Si3–Si157, N145–H254 and Si157–N214. It forms Si3–H254, N145–Si157 and Si157–H254. In HSE06 N145 doesn't end bare, but bonded to Si157 too.", "HSE06": 3.16, "HISS": 3.52, "r²SCAN": 2.99, "RPBE": 2.78}, {"member": "+1", "note": "It breaks Si3–Si157, N145–H254 and Si157–N214. It forms Si3–H254, N145–Si157 and Si157–H254. In r²SCAN N145 doesn't end bare, but bonded to Si157 too. The hybrids' values are single points on r²SCAN's path. In HSE06, HISS and r²SCAN throughout the step a carrier stays in the stack's own bands, or on atoms further from the site, so the reacting atoms have another charge than the cell's, and the energies have no correction.", "HSE06": 3.26, "HISS": 3.58, "r²SCAN": 3.04}], "agreement": {"margin": 0.05, "all methods": {"on_each_member's_sign": {"agree": 2, "disagree": 0}, "on_each_pair's_order": {"agree": 0, "disagree": 0, "too_close_to_tell": 1}}, "HISS against HSE06": {"on_each_member's_sign": {"agree": 2, "disagree": 0}, "on_each_pair's_order": {"agree": 1, "disagree": 0}, "mean_difference": 0.34, "mean_absolute_difference_as_percent_of_the_mean_size": 10.6, "mean_absolute_difference_in_changes_between_members_as_percent_of_their_mean_size": 40.0}, "r²SCAN against HSE06": {"on_each_member's_sign": {"agree": 2, "disagree": 0}, "on_each_pair's_order": {"agree": 0, "disagree": 0, "too_close_to_tell": 1}, "mean_difference": -0.195, "mean_absolute_difference_as_percent_of_the_mean_size": 6.1, "mean_absolute_difference_in_changes_between_members_as_percent_of_their_mean_size": 50.0}}}, {"quantity": "the reaction energy, in eV", "methods_and_checks": [{"for": ["no added charge"], "about": "Plane-wave PAW DFT, with waves that fade out about a cutoff of 510 eV and end at 561, the one k-point (¼, ¼, ¼) and 0.01 eV of Gaussian smearing. A learned potential proposed each route, and r²SCAN and HSE06 each relaxed its ends and its elastic band, unless a member's note says otherwise. The other hybrids are single points on HSE06's path, and the other functionals on r²SCAN's. Each member has its own lowest route, so the partner atoms can differ, as well as what the series changes. A route has a start and an end. Each is this route's own local minimum, with the reactants or the products side by side, and their lowest form can lie well under it. Against 10 measured activation energies of H₂'s reaction with dangling bonds and of the H's loss, with zero-point terms, HSE06 was 0.35 eV off on average (16% of their size). That missed our marks, but beat predicting no change between like cases. The others' mean misses were: HISS 0.36 eV (17%), r²SCAN 0.39 eV (18%). At the Si and Ge of a channel, its barriers counted from H₂ in the gas were on average 0.33 eV too low (21%), and its energies to free an H atom 0.48 eV too high (18%). Some of the measured barriers count from H₂ dissolved in the oxide, which could move that first error by 0.1 eV (6%) either way. Those are all in Si, SiGe, SiC or SiO₂, and no other material's, passivant's or step's energy was checked."}, {"for": ["+1"], "about": "Plane-wave PAW DFT, with waves that fade out about a cutoff of 510 eV and end at 561, the one k-point (¼, ¼, ¼) and 0.01 eV of Gaussian smearing. A learned potential proposed each route, and r²SCAN and HSE06 each relaxed its ends and its elastic band, unless a member's note says otherwise. The other hybrids are single points on HSE06's path, and the other functionals on r²SCAN's. Each member has its own lowest route, so the partner atoms can differ, as well as what the series changes. A route has a start and an end. Each is this route's own local minimum, with the reactants or the products side by side, and their lowest form can lie well under it. Against 10 measured activation energies of H₂'s reaction with dangling bonds and of the H's loss, with zero-point terms, HSE06 was 0.35 eV off on average (16% of their size). That missed our marks, but beat predicting no change between like cases. The others' mean misses were: HISS 0.36 eV (17%), r²SCAN 0.39 eV (18%). At the Si and Ge of a channel, its barriers counted from H₂ in the gas were on average 0.33 eV too low (21%), and its energies to free an H atom 0.48 eV too high (18%). Some of the measured barriers count from H₂ dissolved in the oxide, which could move that first error by 0.1 eV (6%) either way. Those are all in Si, SiGe, SiC or SiO₂, and no other material's, passivant's or step's energy was checked. For Si₃N₄ on Si(001), the HSE06 barrier for holes from Si into amorphous Si₃N₄, as a mean over its interfaces, is 0.43 eV (23%) under the median of 5 laboratories' measurements. For Si₃N₄ on Si(001), the HSE06 barrier for electrons from the valence edge of Si into amorphous Si₃N₄, as a mean over its interfaces, is 0.20 eV (6%) under one laboratory's measurement. At the nitride's K centre (a dangling bond on Si with three N behind it), HSE06 had the neutral's spin on that Si, as measured, at 6 of 6 sites, and the measured negative U at 2 of 6 sites (with no value at 1). The mean of its two levels was 1.22 eV too low (27% of the gap). This is no independent check. "}], "members": [{"member": "no added charge", "note": "It breaks Si3–Si157, N145–H254 and Si157–N214. It forms Si3–H254, N145–Si157 and Si157–H254. In HSE06 N145 doesn't end bare, but bonded to Si157 too.", "HSE06": 2.14, "HISS": 2.27, "r²SCAN": 2.06, "RPBE": 1.99}, {"member": "+1", "note": "It breaks Si3–Si157, N145–H254 and Si157–N214. It forms Si3–H254, N145–Si157 and Si157–H254. In r²SCAN N145 doesn't end bare, but bonded to Si157 too. The hybrids' values are single points on r²SCAN's path. In HSE06, HISS and r²SCAN throughout the step a carrier stays in the stack's own bands, or on atoms further from the site, so the reacting atoms have another charge than the cell's, and the energies have no correction.", "HSE06": 2.1, "HISS": 2.19, "r²SCAN": 2.02}], "agreement": {"margin": 0.05, "all methods": {"on_each_member's_sign": {"agree": 2, "disagree": 0}, "on_each_pair's_order": {"agree": 0, "disagree": 0, "too_close_to_tell": 1}}, "HISS against HSE06": {"on_each_member's_sign": {"agree": 2, "disagree": 0}, "on_each_pair's_order": {"agree": 0, "disagree": 0, "too_close_to_tell": 1}, "mean_difference": 0.11, "mean_absolute_difference_as_percent_of_the_mean_size": 5.2, "mean_absolute_difference_in_changes_between_members_as_percent_of_their_mean_size": null}, "r²SCAN against HSE06": {"on_each_member's_sign": {"agree": 2, "disagree": 0}, "on_each_pair's_order": {"agree": 0, "disagree": 0, "too_close_to_tell": 1}, "mean_difference": -0.08, "mean_absolute_difference_as_percent_of_the_mean_size": 3.8, "mean_absolute_difference_in_changes_between_members_as_percent_of_their_mean_size": null}}}]}